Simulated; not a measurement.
{"formula": "YCu2Ge", "space_group": "Cmcm", "property": "orbital make-up of the electronic states", "method": {"name": "r²SCAN, with Löwdin's projections of the states", "program": "our DFT code", "known_error": "In our tests on 61 crystals, our DFT code and VASP agreed within 0.05 eV on a centre and 1 point on a share nine times in ten, but another choice of orbitals often changes a share by 10 to 60% of itself, and typically moves a centre by 0.1 eV, or by 0.3 for an early metal's d and 0.7 for a metal's p."}, "notes": ["Our DFT code projects the states on free atoms' orbitals, made orthogonal by Löwdin's method, and our own script averages over energy, so counts and shares are approximate.", "A shell's centre is the mean energy of the middle 80% of its filled states, over all its element's atoms, and its marks are the means around their 10% and 90% points. Its count includes its share of the bonds, so a formally empty shell has one too.", "Energies are from the Fermi level, and states are counted down to −12 eV, or −17 for Y 4d, Ge 4s and Ge 4p. A shell may have gaps between its marks, so its centre is a mean and needn't be a level. Weight in a distant band can pull a mark far out, and the centre too.", "Densities of states are of both spins, and are converged to about 5%, except beside narrow peaks and in dips. Those at the Fermi level are averaged over about 0.1 eV, so beside a steep edge they take in its tail.", "The rest of the states lies in shells that aren't named, such as most elements' outer s, or in no orbital, as between the atoms. Most metals' empty p shells aren't projected on, so their neighbours' counts and shares take in part of that weight.", "The d shell of Y is wide enough to take in part of the neighbours' states, so its weight in the filled states and at the Fermi level can be too high."], "values": {"filled_shells": {"Y 4d": {"electrons_per_atom": 2.3, "centre_eV": -2.35, "lower_mark_eV": -6.6, "upper_mark_eV": -0.3}, "Cu 3d": {"electrons_per_atom": 9.7, "centre_eV": -3.01, "lower_mark_eV": -3.9, "upper_mark_eV": -2.0}, "Ge 4s": {"electrons_per_atom": 1.4, "centre_eV": -8.75, "lower_mark_eV": -10.1, "upper_mark_eV": -3.1}, "Ge 4p": {"electrons_per_atom": 3.4, "centre_eV": -2.84, "lower_mark_eV": -5.4, "upper_mark_eV": -0.4}}, "states_at_the_fermi_level_per_eV_per_atom": 0.46, "mean_states_per_eV_per_atom_in_ranges_from_the_fermi_level": {"−1.5 to 0 eV": 0.6, "−0.3 to 0 eV": 0.62, "0 to 0.3 eV": 0.31, "0 to 1.5 eV": 0.23}, "shares_at_the_fermi_level_percent": {"Y 4d": 36, "Ge 4p": 30, "Cu 3d": 19, "Ge 4s": 1, "the rest": 14}, "states_at_the_fermi_level_per_eV_per_atom_of_its_element": {"Y 4d": 0.66, "Cu 3d": 0.17, "Ge 4s": 0.024, "Ge 4p": 0.55}}, "structure": {"cell": {"a": 4.114, "b": 10.073, "c": 6.471}, "sites": [["Y", "4c", 0, 0.0819, 0.25], ["Cu", "8f", 0, 0.3761, 0.0606], ["Ge", "4c", 0, 0.792, 0.25]], "relaxed_in": "r²SCAN", "starting_structure": "a calculated one from the Alexandria database"}, "ground_state": {"method": "r²SCAN", "program": "our DFT code", "energy_above_hull_meV_per_atom": 114, "magnetic_order": "none"}, "notes_on_the_results": {"notes": ["Within 1.5 eV of the Fermi level the density of states, per eV and atom and averaged over about 0.1 eV, is highest (0.70) at −1.25 eV. Within 1.5 eV of the Fermi level it is lowest (0.14) at +0.85 eV."]}, "run_times": {"this_property": ["Our DFT code, r²SCAN single point with density of states (8 atoms, 486 k-points, 2,890-point k-mesh for the density of states): 18 s on 16 vCPUs (AMD EPYC)."]}}